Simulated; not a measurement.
{"molecule": "MoOCl(OH)", "what": "The cross section and rate for the ionisation of chloro(hydroxo)oxomolybdenum by electrons, with its polarisability, in the gas", "formula": "HClMoO2", "ligands": {"OH": "hydroxo"}, "about": "Each species is calculated as one molecule in vacuum, in its lowest form found. Molecules are chosen to fill series, and some have never been made.", "series": ["The ions of MoOClX, in the gas", "The ions of MoOₙCl(OH), in the gas"], "method": {"structure": "The lowest form found of the neutral, a triplet, from starts that the learned potential OrbMol-v2 proposed. It was relaxed in ωB97X-D3(BJ), in PySCF.", "cross_section": "The binary-encounter-Bethe (BEB) model of Kim and Rudd (Phys. Rev. A 50, 3954), a formula with no fitted constant, on the binding and kinetic energies of Hartree–Fock orbitals from PySCF 2.15.1. Those are in def2-TZVP. The level with the largest share (86%) of the orbital that ωB97X-D3(BJ)'s ion lacks is moved to ωB97M-V's vertical ionisation energy, as is any that lies above that, and the others keep Hartree–Fock's energies, which are often too deep. The rates depend strongly on those levels, so they're rougher than the peak. It's the total over all the ions that a collision gives, but leaves out excitation followed by autoionisation. Orbitals of like energies are listed together. Atoms beyond Ne have that basis uncontracted, and SBKJC core potentials, after Huo and Kim (Chem. Phys. Lett. 319, 576). Ionisation from those cores is left out.", "on_G₀W₀'s_levels": "The same sum, on ωB97X-D3(BJ)'s orbitals in that basis, with their binding energies from PySCF's G₀W₀ (density-fitted, by analytic continuation), and with no level moved. Each estimates a band of the photoelectron spectrum, without spin–orbit coupling, though beyond about 20 eV a real band often breaks up into satellites. Levels that DFT puts deeper than 40 eV only keep DFT's energies, and are marked so. A level's make-up is Löwdin's, in the free atoms' orbitals. Each spin has levels of its own, which only roughly stand for the ion's multiplets.", "dipole_and_polarisability": "ωB97M-V without its VV10 term, in PySCF, with all electrons in x2c-TZVPPall and diffuse functions. The polarisability is the electronic part alone, from the dipole in small static fields."}, "checks_against_measurements": ["On 1 measured peak cross section of a transition metal's compound, BEB on Hartree–Fock's levels is off by 0.30 Å² (2.0%), but that is too few to judge. BEB on G₀W₀'s levels is off by 9.7%.", "The rates, and the cross sections away from the peak, aren't checked.", "On 23 measured first photoelectron bands of transition metals' compounds (mostly closed shells), G₀W₀ is off by a mean of 0.25 eV (2.6%) and at most 0.7 eV, which passes the limit of 5% that was set beforehand. Their deeper levels aren't checked.", "On 16 measured polarisabilities (of hydrides, halides, three metallocenes and OsO4), ωB97M-V is off by a mean of 0.31 Å³ (3.6%), which passes the limit of 6% that was set beforehand, as do its trends. It had no case like this one, so this counts as unchecked."], "vertical_ionisation_energy_eV": {"ωB97M-V": 9.1, "PBE0-D3(BJ)": 9.0, "r²SCAN-D4": 8.7, "B2GP-PLYP-D3(BJ)": 8.75, "CCSD(T)": 8.86}, "Hartree–Fock_orbitals_[binding_eV,kinetic_eV,electrons]": [[11.0, 50.2, 1, "moved to the ionisation energy"], [11.4, 45.8, 1], [12.5, 22.5, 1], [12.5, 25.9, 2], [13.3, 41.8, 2], [13.7, 33.6, 1], [14.3, 56.3, 1], [14.6, 44.7, 1], [14.9, 57.4, 2], [15.4, 44.6, 1], [15.8, 59.7, 1], [15.9, 52.7, 1], [16.4, 60.6, 3], [19.6, 53.7, 2], [29.0, 15.8, 2], [33.3, 81.8, 1], [35.0, 84.4, 1], [36.1, 74.9, 2], [50.1, 51.8, 1], [51.1, 50.2, 1], [53.7, 49.6, 1], [55.7, 49.9, 3], [83.3, 33.1, 1], [86.5, 32.7, 1], [560.4, 794.5, 4]], "BEB_cross_section_Å²": {"10 eV": 0.0553, "12 eV": 0.204, "15 eV": 0.99, "20 eV": 3.14, "30 eV": 6.3, "50 eV": 9.08, "70 eV": 9.9, "100 eV": 9.93, "200 eV": 8.27, "500 eV": 5.05, "1000 eV": 3.11}, "its_peak": {"eV": 84, "Å²": 10.0}, "BEB_rate_coefficient_for_Maxwellian_electrons_m³_per_s": {"kT = 2 eV": {"value": 1.7e-16, "with_the_methods'_highest_and_lowest_ionisation_energies": [1.7e-16, 1.9e-16]}, "kT = 3 eV": {"value": 1.5e-15, "with_the_methods'_highest_and_lowest_ionisation_energies": [1.5e-15, 1.6e-15]}, "kT = 5 eV": {"value": 1.1e-14, "with_the_methods'_highest_and_lowest_ionisation_energies": [1.1e-14, 1.1e-14]}, "kT = 10 eV": {"value": 6.2e-14, "with_the_methods'_highest_and_lowest_ionisation_energies": [6.2e-14, 6.3e-14]}}, "on_G₀W₀'s_levels": {"G₀W₀_levels_[binding_eV,kinetic_eV,electrons,make-up]": [[9.0, 55.7, 1, "58% Mo 4d, 25% Cl 3p"], [9.6, 45.8, 1, "64% Mo 4d"], [11.7, 24.3, 1, "88% Cl 3p"], [11.7, 27.6, 2, "90% Cl 3p"], [12.2, 33.8, 1, "64% Cl 3p, 27% O 2p"], [12.4, 43.3, 1, "50% Cl 3p, 46% O 2p"], [12.4, 43.9, 1, "49% O 2p, 47% Cl 3p"], [12.7, 56.3, 1, "87% O 2p"], [13.2, 59.1, 2, "73% O 2p"], [13.3, 51.6, 1, "58% O 2p, 32% Mo 4d"], [13.9, 48.3, 2, "48% O 2p, 24% Cl 3p"], [14.1, 55.3, 2, "68% O 2p, 30% Mo 4d"], [14.5, 59.3, 2, "60% O 2p, 28% Mo 4d"], [17.9, 55.4, 2, "68% O 2p"], [24.3, 16.0, 2, "91% Cl 3s"], [28.5, 85.0, 2, "81% O 2s"], [31.1, 75.3, 2, "75% O 2s"], [46.1, 50.6, 2, "98% Mo 4p", "DFT's"], [48.3, 49.8, 4, "95% Mo 4p", "DFT's"], [74.6, 33.1, 2, "97% Mo 4s", "DFT's"], [524.0, 793.8, 4, "100% O 1s", "DFT's"]], "BEB_cross_section_Å²": {"10 eV": 0.0852, "12 eV": 0.371, "15 eV": 1.73, "20 eV": 4.39, "30 eV": 7.94, "50 eV": 10.9, "70 eV": 11.8, "100 eV": 11.7, "200 eV": 9.55, "500 eV": 5.77, "1000 eV": 3.54}, "its_peak": {"eV": 80, "Å²": 11.8}, "BEB_rate_coefficient_for_Maxwellian_electrons_m³_per_s": {"kT = 2 eV": 2.8e-16, "kT = 3 eV": 2.3e-15, "kT = 5 eV": 1.5e-14, "kT = 10 eV": 8.1e-14}, "agreement": "Its first level, at 8.98 eV, is 1% below ωB97M-V's vertical ionisation energy. Its peak is 18% above that on Hartree–Fock's levels, and its rate at kT = 3 eV is 54% above theirs."}, "in_ωB97M-V": {"dipole_moment_D": 3.01, "mean_polarisability_Å³": 8.91}, "atoms_in_ωB97X-D3(BJ)_Å": "Mo 0.000 0.000 0.000; O 0.344 -1.498 -0.601; Cl 1.650 1.574 -0.126; O -1.605 0.580 0.804; H -2.445 0.180 1.030", "run_times": ["ωB97X-D3(BJ) relaxations of a neutral species, with its vibrations, and its single points in four functionals and with spin–orbit coupling, and its ions at that structure, its Hartree–Fock orbitals and its dipole in small fields, in PySCF (5 atoms): 914 s on 4 vCPUs (AMD EPYC).", "ωB97X-D3(BJ) single points of a neutral and its cation, with the neutral's Hartree–Fock orbitals and G0W0 levels, in PySCF (5 atoms): 63 s on 4 vCPUs (AMD EPYC)."]}